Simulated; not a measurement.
{"formula": "La3Ag2Au", "space_group": "P4/mmm", "property": "Bader charges", "method": {"name": "r²SCAN, with Bader's analysis of the density", "program": "our DFT code", "known_error": "In our tests on over 100 crystals, our DFT code's and VASP's mean charges of an element differed by 0.01 e in the median, and by about 0.3 e at most, in perchlorates, where our DFT code's match a calculation with all the electrons."}, "notes": ["Sites are numbered by element in the order of the structure's list, and are given only where an element's atoms differ by 0.05 e or more.", "A Bader charge is not an oxidation state: in a salt it's usually smaller, and in an alloy it also counts how the atoms share the space.", "Our own script averages the atoms' charges, and gives any maximum of the density on a bond between two like atoms of a non-metal or metalloid to those atoms.", "Electrons between the atoms, as in an electride, count as an atom's unless the density has a maximum there.", "The values leave out spin–orbit coupling."], "values": {"mean_charges_e": {"La": 1.38, "Ag": -1.27, "Au": -1.59}, "charges_of_unlike_sites_e": {"La1": 1.32, "La2": 1.41}, "mean_basin_volumes_Å3": {"La": 24.2, "Ag": 30.3, "Au": 31.5}}, "structure": {"cell": {"a": 3.81, "c": 11.349}, "sites": [["La", "1a", 0, 0, 0], ["La", "2g", 0, 0, 0.3392], ["Ag", "2h", 0.5, 0.5, 0.166], ["Au", "1d", 0.5, 0.5, 0.5]], "relaxed_in": "r²SCAN", "starting_structure": "a calculated one from the Alexandria database"}, "ground_state": {"method": "r²SCAN", "program": "our DFT code", "energy_above_hull_meV_per_atom": 26, "magnetic_order": "none"}, "run_times": {"this_property": ["Our DFT code, r²SCAN single point with Bader charges (6 atoms, 486 k-points): 20 s on 4 vCPUs (Intel Xeon)."]}}